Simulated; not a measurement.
{"formula": "TiRhIrAl", "space_group": "F-43m", "property": "optical response and colour of a metal", "method": {"name": "r²SCAN", "program": "dft", "known_error": "In our tests on 21 metals, its reflectance near 633 nm missed the measured one by 4 percentage points in the median, but by 19 to 28 in copper, TiN and AuAl₂, and in an earlier test by 38 in VN."}, "notes": ["The spectrum is that of independent particles, without local fields or spin–orbit coupling. The free electrons' damping isn't calculated, but taken as 0.1 eV. The transitions between bands are smeared by 0.1 eV, and their lifetimes, which would smooth peaks and dips, are left out.", "A reflectance is a flat surface's at normal incidence, and the colour is that of its mirror reflection in daylight. They and ε are means over polarisations. The film is free-standing and has that mean ε, and the sunlight is AM1.5G. The sphere is far smaller than the wavelength, and a value for a range is a mean over photon energy. The dip is the lowest clear local minimum from 390 to 750 nm, and its place is only rough.", "These are the figures of the magnetic order that is given, and can change much with that order. The plasma energy and colour can be far off if the moments are false.", "The lowest plasmon is taken as the first energy at which ε₁ rises through zero with an ε₂ under 2, or under 5 if that zero is sharp. The strongest peak of energy loss can lie far higher. Over 8 eV ε₁ often grazes zero, so the plasmon can be many eV wide, and another zero could have counted. Its energy hasn't been tested against measurement.", "The remaining notes are on the crystal's structure and ground state.", "The magnetic orders were compared without spin–orbit coupling, which is strong on Rh, and can change which is lowest."], "caution": "The crystal's structure or ground state is in some doubt; see the notes after the results.", "values": {"unscreened_plasma_energy_of_free_electrons_eV": 3.21, "lowest_plasmon_eV": 19.61, "interband_onset_eV": null, "reflectance_percent": {"450 nm": 41, "550 nm": 48, "633 nm": 50, "650 nm": 50}, "permittivity_at_633_nm": {"ε1": 11, "ε2": 21}, "dip_in_reflectance": {"wavelength_nm": 460, "reflectance_percent": 41}, "interband_ε2": {"0.5 eV": 43, "0.75 eV": 31, "1 eV": 19, "1.25 eV": 11, "1.5 eV": 13, "2 eV": 21, "3 eV": 17, "5 eV": 11}, "colour_CIELAB": {"L*": 75, "a*": 0, "b*": 6, "C*": 6}, "sunlight_absorbed_by_an_opaque_piece_percent": 51, "daylight_through_a_10_nm_film_percent": 23, "absorption_of_a_small_sphere_in_water_um2_per_um3": {"400 to 700 nm": 8.8, "700 to 1350 nm": 4.6}, "mean_interband_ε2_from_800_to_2500_nm": 21}, "structure": {"cell": {"a": 6.099}, "sites": [["Ti", "4a", 0, 0, 0], ["Rh", "4c", 0.25, 0.25, 0.25], ["Ir", "4d", 0.75, 0.75, 0.75], ["Al", "4b", 0.5, 0.5, 0.5]], "relaxed_in": "r²SCAN", "starting_structure": "a calculated one from the Alexandria database"}, "ground_state": {"method": "r²SCAN", "program": "dft", "energy_above_hull_meV_per_atom": 22, "magnetic_order": "ferromagnetic"}, "notes_on_the_results": {"notes": ["The mean ε₁ first rises through zero at 0.95 eV, but with an ε₂ of 22 that is too damped to count as a plasmon. The lowest zero that is sharp, or has little loss, is the plasmon at 19.61 eV.", "Up to 8 eV, the mean ε₂ of the transitions between bands has local peaks of 23 at 1.8 eV and 30 at 3.7 eV. It is already over 1 at 0.3 eV, the lowest energy that is looked at, so no onset is given. A clear window, in which it stays under 1 just above the plasmon, is looked for only where the plasmon lies under 5 eV.", "Between 0.5 and 5 eV, a small sphere of it in water absorbs with its most prominent peak at 2.52 eV, where its cross-section for each volume is 12 μm² per μm³ and ε is 7.7 + 14i. By 5 eV that cross-section has risen further, to 48. The sphere's plasmon needs ε₁ near −3.5 and a small ε₂.", "The remaining notes are on the crystal's structure and ground state.", "DFT often gives a metal weak moments that the real one lacks, so this one's may not be real."]}, "run_times": {"this_property": ["r²SCAN single point with independent-particle optics (4 atoms, 16×16×16 k-mesh, 61 bands, k·p interpolation between the k-points, spin-polarised): 1.7 min on 4 vCPUs (AMD EPYC)."]}}